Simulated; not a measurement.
{"formula": "Ti3Zn2Al4", "space_group": "C2/m", "property": "Bader charges", "method": {"name": "r²SCAN, with Bader's analysis of the density", "program": "our DFT code", "known_error": "In our tests on over 100 crystals, our DFT code's and VASP's mean charges of an element differed by 0.01 e in the median, and by about 0.3 e at most, in perchlorates, where our DFT code's match a calculation with all the electrons."}, "notes": ["Sites are numbered by element in the order of the structure's list, and are given only where an element's atoms differ by 0.05 e or more.", "A Bader charge is not an oxidation state: in a salt it's usually smaller, and in an alloy it also counts how the atoms share the space.", "Our own script averages the atoms' charges, and gives any maximum of the density on a bond between two like atoms of a non-metal or metalloid to those atoms.", "Electrons between the atoms, as in an electride, count as an atom's unless the density has a maximum there."], "structure": {"cell": {"a": 9.449, "b": 4.278, "c": 7.968, "beta": 120.06}, "sites": [["Ti", "2a", 0, 0, 0], ["Ti", "4i", 0.3354, 0, 0.3318], ["Zn", "4i", 0.3879, 0, 0.7195], ["Al", "4i", 0.06, 0, 0.3895], ["Al", "4i", 0.2813, 0, 0.9421]], "relaxed_in": "r²SCAN", "starting_structure": "a calculated one from the Alexandria database"}, "values": {"mean_charges_e": {"Ti": 1.05, "Zn": -1.59, "Al": 0.01}, "charges_of_unlike_sites_e": {"Al1": 0.19, "Al2": -0.18}, "mean_basin_volumes_Å3": {"Ti": 12.1, "Zn": 20.8, "Al": 15.4}}, "ground_state": {"method": "r²SCAN", "program": "our DFT code", "energy_above_hull_meV_per_atom": 50, "magnetic_order": "none"}, "run_times": {"this_property": ["Our DFT code, r²SCAN single point with Bader charges (9 atoms, 720 k-points): 16 s on 16 vCPUs (AMD EPYC)."]}}